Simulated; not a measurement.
{"formula": "BiInO3", "space_group": "Pna2_1", "property": "barrier to an ion's migration", "of": {"ion": "O", "charge": -2, "mechanism": "vacancy", "path": "the easiest that leads in all three directions"}, "method": {"name": "r²SCAN in a supercell, on paths from nudged elastic bands in the learned potential PET-MAD", "program": "The DFT code, with UPET 0.3.1 and ASE 3.30 for the paths", "known_error": "For doubly charged ions in crystals without moments we have compared only four barriers with measurements, which plain r²SCAN missed by 0.1 to 0.3 eV, three of them too low."}, "notes": ["The barrier is the least energy, above the lowest form of one isolated vacancy, at which the hops that were found join into one network in three directions. The energy to make the vacancy, its binding to other defects, and zero-point motion are left out.", "The supercell has 80 atoms and repeats every 11.2 Å, with the crystal's lattice held. The vacancy is made by removing O²⁻, against a uniform background charge, so no polaron goes with it.", "The potential's own figures come from structures that the learned potential PET-MAD relaxed and DFT didn't. The potential was trained on r²SCAN, and has no notion of charge.", "The limiting hop is that of DFT's path, and needn't be the one that sets the potential's own barrier.", "Within one search, any second potential only recalculates the energies, with no atom moved, and its figures aren't given here.", "An element's sites are numbered in the order in which the structure lists them.", "The search follows a limited number of forms and hops, and can miss a lower path.", "Fixed settings of the search for hops, unless a run says otherwise: BFGS relaxes the defect's forms to 0.015 eV/Å or for 150 steps, whichever comes first. Each hop is first relaxed halfway along, in up to 5 of the roomiest ways past the atoms in between. Only hops that may bear on a barrier, and a few more, get a band, by one of those ways. Another way gets one only if its middle lies below that band's top, so a lower way can be missed. A band starts with 5 to 9 images between its ends, and has springs of 1 eV/Å² and the improved tangent. FIRE moves it to 0.3 eV/Å or for 25 steps, and then, with its top image climbing and looser limits for the others, to 0.04 eV/Å or for 80 steps. A band that passes a resting place is split there. A top image that hasn't settled is then moved on its own, by BFGS. A hop is given up if its ends relax to other places, if over 0.12 eV/Å is left on its top image, or if an atom jumps over 2.2 Å between images. In a larger cell BFGS relaxes each form and saddle to 0.01 eV/Å or for 110 steps, with a saddle kept from moving along its band. Any band still running 120 minutes into the search is stopped, and so is any relaxation at 180 minutes.", "Fixed settings of DFT's correction of a hop: it takes up to 10 quasi-Newton steps, which start from the potential's force constants and move no atom over 0.2 Å. They end once the next is predicted to change the energy by under 0.02 eV, or 0.06 after the last that is allowed, and that change is added. A saddle whose first forces reach 0.15 eV/Å (rms) is also tested by a step off it, if any step is left.", "The values leave out spin–orbit coupling.", "The remaining notes are on the crystal's structure and ground state.", "With spin–orbit coupling a gap in r²SCAN is usually too narrow, so it needn't be nearer the real one than the gap without."], "caution": "Some of these results are doubtful; see the notes after them.", "values": {"barrier_in_all_three_directions_eV": 0.6, "hops_calculated_in_DFT": [{"between": "O3 and O2", "length_Å": 2.82, "saddle_above_the_lowest_form_eV": 0.36}, {"between": "O1 and O3", "length_Å": 3.08, "saddle_above_the_lowest_form_eV": 0.51}, {"between": "O1 and O2", "length_Å": 2.86, "saddle_above_the_lowest_form_eV": 0.52}, {"between": "O1 and O3", "length_Å": 3.12, "saddle_above_the_lowest_form_eV": 0.55}, {"between": "O1 and O2", "length_Å": 2.82, "saddle_above_the_lowest_form_eV": 0.6}, {"between": "O2 and O2", "length_Å": 3.14, "direction": "in the ab plane", "saddle_above_the_lowest_form_eV": 0.65}, {"between": "O1 and O3", "length_Å": 2.94, "saddle_above_the_lowest_form_eV": 0.74}, {"between": "O1 and O2", "length_Å": 3.29, "saddle_above_the_lowest_form_eV": 0.75}, {"between": "O3 and O2", "length_Å": 3.18, "saddle_above_the_lowest_form_eV": 0.81}, {"between": "O1 and O2", "length_Å": 3.38, "saddle_above_the_lowest_form_eV": 0.91}], "energy_above_the_lowest_form_eV": {"O1": 0.0, "O3": 0.02, "O2": 0.09}, "neighbours_of_the_moving_ion": {"at_the_limiting_saddle": "1 In at 2.09 Å and 2 Bi at 2.21 Å", "nearest_other_atom_there": "O at 2.65 Å", "nearest_In_there_had_they_not_moved": "1.92 Å", "nearest_In_when_it_is_on_its_lattice_site": "2 at 2.15 to 2.21 Å"}, "by_the_learned_potential_alone": {"barrier_in_all_three_directions_without_size_correction_eV": null, "energies_along_the_limiting_hop_without_size_correction_eV": [0.0, 0.21, 0.26, 0.6, 0.81, 0.54, 0.18], "limiting_hop_bows_by_Å": 0.3}}, "structure": {"cell": {"a": 5.965, "b": 5.624, "c": 8.436}, "sites": [["Bi", "4a", 0.062, 0.0049, 0], ["In", "4a", 0.0023, 0.5023, 0.2208], ["O", "4a", 0.0457, 0.611, 0.4619], ["O", "4a", 0.1671, 0.163, 0.2254], ["O", "4a", 0.2045, 0.197, 0.6427]], "relaxed_in": "r²SCAN", "starting_structure": "a calculated one from the Materials Project"}, "ground_state": {"method": "r²SCAN", "program": "dft", "energy_above_hull_meV_per_atom": 29, "magnetic_order": "none"}, "notes_on_the_results": {"notes": ["As the potential relaxes it in this supercell, without DFT, the vacancy is lowest at O1. It is 0.19 eV higher at O3 and 0.20 eV higher at O2. As DFT relaxed O1, an atom moved 0.8 Å, so its energy may be another form's.", "The barrier isn't corrected for the strain between the defect and its periodic copies, which is often worth 0.1 eV. The potential's correction, from a cell of 320 atoms (16.4 Å), wasn't applied, since the potential misses r²SCAN's energy for a form or saddle here by over 0.2 eV.", "On the potential's vacancy and saddle, r²SCAN found forces of 0.48 eV/Å (rms). Relaxing them in r²SCAN moved atoms by up to 0.81 Å. That took 6 steps for the vacancy and 1 step for the saddle.", "Of 21 candidate hops, the potential has a finished band for 10. Those with no finished band include one from O1 to O3, of 3.26 Å, whose roughly relaxed middle lies at 1.30 eV.", "The easiest path, which crosses the crystal along b, takes 0.52 eV, by a calculation that rests partly on structures which only the potential relaxed.", "The potential's own barrier has no value, since the vacancy's forms shift against each other by 0.80 eV between supercells of 80 and 320 atoms. Taken as they stand, its energies give 0.86 eV in this supercell.", "The remaining notes are on the crystal's structure and ground state.", "Without spin–orbit coupling, a wide gap in r²SCAN of an oxide of Bi is typically within about 10% of the measured edge of absorption."]}, "run_times": {"this_property": ["The learned potential PET-MAD, relaxations and nudged elastic bands for a vacancy's hops, then single points of the smaller cell in PET-OMat (79 atoms, at least 10 paths, minima and saddles relaxed again with 319 atoms): 8.9 min on 16 vCPUs (AMD EPYC).", "The learned potential PET-MAD, finite-difference Hessian to precondition DFT's steps, 13 runs (79 atoms): 50 s to 1.8 min each on 4 vCPUs, summing to 17 min.", "r²SCAN single point, 31 runs (79 atoms, 1 k-point, charged cell): 23 to 38 s each on 4 vCPUs (AMD EPYC), summing to 14 min.", "Together these used 4.5 vCPU-hours."]}}